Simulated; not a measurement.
{"series": "MoO2* → MoO* + O*, on the clean faces of conductors", "what_changes": "the face", "about": "These values are gathered from the members' own records, and the series may have further members that aren't given here. A pair of members is compared in the methods that have both. The methods disagree on it if two put it in opposite orders, each by more than any stated margin, and it's otherwise too close to tell if one is within that margin. Signs are counted likewise. A percentage is null where the mean size is within the margin. Agreement between methods doesn't show that they're right.", "quantities": [{"quantity": "the reaction's energy, in eV", "methods_and_checks": ["Plane-wave PAW DFT. rev-vdW-DF2 made the structures and vibrations, from starts that learned potentials proposed, and r²SCAN+rVV10, optB88-vdW and RPBE are single points on those structures. optB88-vdW is close kin to rev-vdW-DF2, so their agreement shows little, and RPBE has no dispersion, so it binds large fragments too weakly. A star marks what is adsorbed. Each fragment is alone in its cell on a clean face, where a film that grows is crowded and rough. Energies are electronic, with no zero-point energy unless they say so. Against 9 binding energies of H, O and small molecules on Ru, Rh and Ir, derived from measurements, the mean absolute error was 0.33 eV (29% of the mean size) in rev-vdW-DF2, 0.49 (43%) in r²SCAN+rVV10, 0.33 (29%) in optB88-vdW and 0.29 (25%) in RPBE. In rev-vdW-DF2, all of them were too strong. RPBE's error is mostly that of NH₃ and two alkanes, which it binds too weakly or not at all. In rev-vdW-DF2, 7 differences between them of over 0.2 eV (0.61 on average) were 25% off, and 100% had the right sign. So rev-vdW-DF2 missed our pass mark (0.2 eV and 25%, with differences under 50% off and 85% right in sign). Trends between faces are barely tested. No measured case had a halogen, a precursor or a large ligand, or was on Mo or a compound. In all 26 whole reactions that were checked against tabulated enthalpies (of metal halides, carbonyls and RuO₄), all four methods put the way from the gaseous precursor to the film too far uphill, by a mean 1.6 to 1.9 eV a molecule (47% to 57% of the mean size). Their spread doesn't show this error, and how it's shared among the steps is unknown."], "members": [{"member": "Mo(110)", "rev-vdW-DF2": 0.02, "r²SCAN+rVV10": -0.01, "optB88-vdW": -0.01, "RPBE": -0.07}, {"member": "Mo(111)", "rev-vdW-DF2": 0.47, "r²SCAN+rVV10": 0.54, "optB88-vdW": 0.49, "RPBE": 0.42}, {"member": "Mo(321)", "rev-vdW-DF2": 0.12, "r²SCAN+rVV10": 0.07, "optB88-vdW": 0.12, "RPBE": 0.03}, {"member": "Mo₃Si(110)", "rev-vdW-DF2": 0.81, "r²SCAN+rVV10": 0.9, "optB88-vdW": 0.82, "RPBE": 0.94}, {"member": "Mo₅Si₃(110)", "rev-vdW-DF2": -0.22, "r²SCAN+rVV10": -0.25, "optB88-vdW": -0.22, "RPBE": -0.27}, {"member": "hexagonal MoSi₂(10-11)", "rev-vdW-DF2": 0.34, "r²SCAN+rVV10": 0.33, "optB88-vdW": 0.35, "RPBE": 0.26}, {"member": "tetragonal MoSi₂(110)", "rev-vdW-DF2": 0.91, "r²SCAN+rVV10": 0.89, "optB88-vdW": 0.9, "RPBE": 0.95}, {"member": "tetragonal MoSi₂(112)", "rev-vdW-DF2": 0.28, "r²SCAN+rVV10": 0.42, "optB88-vdW": 0.26, "RPBE": 0.41}, {"member": "β-Mo₂N(001)", "rev-vdW-DF2": 1.5, "r²SCAN+rVV10": 1.67, "optB88-vdW": 1.48, "RPBE": 1.66}], "agreement": {"margin": 0.05, "all methods but RPBE": {"on_each_member's_sign": {"agree": 8, "disagree": 0, "too_close_to_tell": 1}, "on_each_pair's_order": {"agree": 34, "disagree": 1, "too_close_to_tell": 1}}, "all methods": {"on_each_member's_sign": {"agree": 7, "disagree": 0, "too_close_to_tell": 2}, "on_each_pair's_order": {"agree": 33, "disagree": 1, "too_close_to_tell": 2}}, "r²SCAN+rVV10 against rev-vdW-DF2": {"on_each_member's_sign": {"agree": 8, "disagree": 0, "too_close_to_tell": 1}, "on_each_pair's_order": {"agree": 34, "disagree": 1, "too_close_to_tell": 1}, "mean_difference": 0.0367, "mean_absolute_difference_as_percent_of_the_mean_size": 13.1, "mean_absolute_difference_in_changes_between_members_as_percent_of_their_mean_size": 15.5}, "optB88-vdW against rev-vdW-DF2": {"on_each_member's_sign": {"agree": 8, "disagree": 0, "too_close_to_tell": 1}, "on_each_pair's_order": {"agree": 36, "disagree": 0}, "mean_difference": -0.00444, "mean_absolute_difference_as_percent_of_the_mean_size": 2.6, "mean_absolute_difference_in_changes_between_members_as_percent_of_their_mean_size": 3.2}, "RPBE against rev-vdW-DF2": {"on_each_member's_sign": {"agree": 7, "disagree": 0, "too_close_to_tell": 2}, "on_each_pair's_order": {"agree": 33, "disagree": 1, "too_close_to_tell": 2}, "mean_difference": 0.0111, "mean_absolute_difference_as_percent_of_the_mean_size": 17.6, "mean_absolute_difference_in_changes_between_members_as_percent_of_their_mean_size": 19.5}}}, {"quantity": "the barrier, as the rise from the reactants to the highest of them, the top and the products, in eV", "methods_and_checks": ["Plane-wave PAW DFT. rev-vdW-DF2 made the structures and vibrations, from starts that learned potentials proposed, and r²SCAN+rVV10, optB88-vdW and RPBE are single points on those structures. optB88-vdW is close kin to rev-vdW-DF2, so their agreement shows little, and RPBE has no dispersion, so it binds large fragments too weakly. A star marks what is adsorbed. Each fragment is alone in its cell on a clean face, where a film that grows is crowded and rough. Energies are electronic, with no zero-point energy unless they say so. Against 15 barriers of small molecules on Ru, Rh, Ir and NiAl, derived from measurements (three are those of functionals that match molecular beams, one of them RPBE), the mean absolute error was 0.41 eV (46% of the mean size) in rev-vdW-DF2, 0.50 (55%) in r²SCAN+rVV10, 0.35 (39%) in optB88-vdW and 0.16 (18%) in RPBE. On average rev-vdW-DF2 put the 7 from the gas 0.56 eV (77%) too low, the 5 splittings on the surface 0.29 eV (31%) too low and the 3 recombinations 0.28 eV (22%) too high. In rev-vdW-DF2, 29 differences between them of over 0.2 eV (0.87 on average) were 58% off, and 86% had the right sign. So rev-vdW-DF2 missed our pass mark (0.2 eV and 25%, with differences under 50% off and 85% right in sign). RPBE met it. Trends between faces are barely tested. No measured case had a halogen, a precursor or a large ligand, or was on Mo or a silicide. In all 26 whole reactions that were checked against tabulated enthalpies (of metal halides, carbonyls and RuO₄), all four methods put the way from the gaseous precursor to the film too far uphill, by a mean 1.6 to 1.9 eV a molecule (47% to 57% of the mean size). Their spread doesn't show this error, and how it's shared among the steps is unknown."], "members": [{"member": "Mo(110)", "note": "The Mo–O distance is already 2.85 Å in the minimum before this saddle, which is past what counts as a bond. On a rigid slab the saddle has no imaginary mode, so its lowest one is left out of the rates.", "optB88-vdW": 0.15, "RPBE": 0.07}, {"member": "Mo(111)", "rev-vdW-DF2": 1.13, "r²SCAN+rVV10": 1.25, "optB88-vdW": 1.12, "RPBE": 0.93}, {"member": "Mo(321)", "rev-vdW-DF2": 0.96, "r²SCAN+rVV10": 0.96, "optB88-vdW": 0.91, "RPBE": 0.9}, {"member": "Mo₃Si(110)", "rev-vdW-DF2": 1.22, "r²SCAN+rVV10": 1.28, "optB88-vdW": 1.21, "RPBE": 1.32}, {"member": "Mo₅Si₃(110)", "note": "On a rigid slab the saddle has no imaginary mode, so its lowest one is left out of the rates.", "rev-vdW-DF2": 0.32, "r²SCAN+rVV10": 0.36, "optB88-vdW": 0.32, "RPBE": 0.22}, {"member": "hexagonal MoSi₂(10-11)", "rev-vdW-DF2": 0.9, "r²SCAN+rVV10": 0.92, "optB88-vdW": 0.88, "RPBE": 0.92}, {"member": "tetragonal MoSi₂(110)", "rev-vdW-DF2": 1.41, "r²SCAN+rVV10": 1.49, "optB88-vdW": 1.4, "RPBE": 1.43}, {"member": "tetragonal MoSi₂(112)", "rev-vdW-DF2": 1.18, "r²SCAN+rVV10": 1.35, "optB88-vdW": 1.17, "RPBE": 1.38}, {"member": "β-Mo₂N(001)", "rev-vdW-DF2": 1.86, "r²SCAN+rVV10": 1.99, "optB88-vdW": 1.82, "RPBE": 1.85}]}]}